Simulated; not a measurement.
{"formula": "Mg3Pd2Pt", "space_group": "P-3m1", "property": "relaxed structure and formation energy", "method": {"name": "r²SCAN", "program": "our DFT code", "known_error": "On alloys and other crystals with few anions or none in our tests, it missed measured formation enthalpies by 0.05 eV per atom and volumes by 1.5% on average. Its competing phases and elements may have used any of our builds. Put on one zero, their energies agreed within 0.13 meV per atom in nine of ten, but about one magnetic run in fifty ended in another state."}, "notes": ["A learned potential took the relaxation's first steps, and DFT finished it. No distortion of lower symmetry was looked for, except any that an order of spins or orbitals brings, so the crystal may be unstable against one.", "The values with spin–orbit coupling rest on a further run, with no atom moved. All the others leave it out. In our tests on six compounds, our DFT code and VASP differed by 0.01 eV per atom on average in the coupling's effect on the formation energy.", "The hull is built from a list of measured and predicted phases of these elements, in the same method. Most of those were relaxed by a learned potential and then loosely by DFT, which in a few left the potential's cell as it was.", "In our tests the cohesive energies of 22 transition metals missed by 0.4 eV per atom on average, and a compound carries its elements' errors in proportion.", "The states at the Fermi level are averaged over about 0.1 eV.", "A label such as Mg1 counts that element's sites, in the structure's order.", "The formation energy is relative to hcp Mg, fcc Pd (ferromagnetic in r²SCAN, unlike the real metal; the moments lower that metal by about 10 meV per Pd atom) and fcc Pt.", "Our list of phases has no other structure of this formula, so none was compared."], "caution": "Some of these results are doubtful; see the notes after them.", "values": {"formation_energy_eV_per_atom": -0.789, "energy_above_hull_meV_per_atom": 3, "cohesive_energy_eV_per_atom": 3.96, "band_gap_eV": 0.0, "states_at_fermi_level_per_eV_per_atom": 0.33, "unenhanced_sommerfeld_coefficient_mJ_per_K2_per_mol_of_atoms": 0.78, "density_g_per_cm3": 8.54, "volume_Å3_per_atom": 15.58, "magnetic_order": "none", "formation_energy_with_spin_orbit_eV_per_atom": -0.772, "band_gap_with_spin_orbit_eV": 0.0, "states_at_fermi_level_with_spin_orbit_per_eV_per_atom": 0.33, "dimensions_of_bonding": 3, "is_polar": false, "nearest_neighbours_Å": {"Mg–Pd": 2.71, "Mg–Pt": 2.71}, "neighbours": {"Mg1": "5 Pd (1 at 2.71, 3 at 2.73 and 1 at 2.74 Å), 3 Pt at 2.72 Å and 6 Mg (3 at 3.14 and 3 at 3.15 Å)", "Mg2": "4 Pd at 2.73 Å, 4 Pt at 2.73 Å and 6 Mg at 3.14 Å", "Mg3": "1 Pt at 2.71 Å, 7 Pd (3 at 2.72 and 4 at 2.73 Å) and 6 Mg (3 at 3.15 and 3 at 3.16 Å)", "Pd1": "8 Mg (2 at 2.71 and 6 at 2.73 Å) and 6 Pt at 3.15 Å", "Pd2": "8 Mg (6 at 2.73 and 2 at 2.74 Å) and 6 Pd at 3.14 Å", "Pd3": "8 Mg (3 at 2.72 and 5 at 2.73 Å), 3 Pd at 3.14 Å and 3 Pt at 3.15 Å", "Pt": "8 Mg (1 at 2.71, 3 at 2.72 and 4 at 2.73 Å) and 6 Pd at 3.15 Å"}, "lowest_mixture_of_other_formulas": [{"formula": "Mg2PdPt", "space_group": "I4/mmm", "share_of_atoms": 0.667, "formation_energy_eV_per_atom": -0.829, "structure_is_from": "OQMD"}, {"formula": "MgPd", "space_group": "Pm-3m", "share_of_atoms": 0.333, "formation_energy_eV_per_atom": -0.717, "structure_is_from": "the Materials Project"}], "energy_above_that_mixture_meV_per_atom": 3}, "structure": {"cell": {"a": 4.451, "c": 10.896}, "sites": [["Mg", "2c", 0, 0, 0.2487], ["Mg", "2d", "1/3", "2/3", 0.0832], ["Mg", "2d", "1/3", "2/3", 0.5844], ["Pd", "1a", 0, 0, 0], ["Pd", "1b", 0, 0, 0.5], ["Pd", "2d", "1/3", "2/3", 0.3341], ["Pt", "2d", "1/3", "2/3", 0.833]], "relaxed_in": "r²SCAN", "before_relaxation": {"source": "a calculated one from the Alexandria database", "space_group": "P-3m1", "cell": {"a": 4.492, "c": 10.987}, "sites": [["Mg", "2c", 0, 0, 0.249], ["Mg", "2d", "1/3", "2/3", 0.083], ["Mg", "2d", "1/3", "2/3", 0.5844], ["Pd", "1a", 0, 0, 0], ["Pd", "1b", 0, 0, 0.5], ["Pd", "2d", "1/3", "2/3", 0.3341], ["Pt", "2d", "1/3", "2/3", 0.8327]]}}, "notes_on_the_results": {"notes": ["In a separate calculation of its elastic constants at 0 K, a strain lowered the structure's energy, so it came out mechanically unstable. These values are for it undistorted.", "The relaxed crystal is itself among the listed phases, one from Alexandria.", "No lower state came from starting with parallel spins."]}, "run_times": {"relaxation_and_ground_state": ["The learned potential PET-MAD, first guess at the structure, which DFT may not use (12 atoms): 12 s on 4 vCPUs (AMD EPYC).", "Our DFT code, r²SCAN single point, 5 runs (12 atoms): from 9 s (243 k-points, light settings) to 20 s (605 k-points) on 4 vCPUs (AMD EPYC), summing to 72 s.", "Our DFT code, r²SCAN relaxation (12 atoms, 243 k-points, 4 steps): 9 s on 16 vCPUs (AMD EPYC).", "Our DFT code, r²SCAN single point with band energies (12 atoms, 243 k-points, bands at 139 k-points): 12 s on 16 vCPUs (AMD EPYC).", "Our DFT code, r²SCAN single point with density of states (12 atoms, 144 k-points, 1,152-point k-mesh for the density of states): 11 s on 16 vCPUs (AMD EPYC).", "Our DFT code, r²SCAN+SOC single point with density of states (12 atoms, 144 k-points, 1,152-point k-mesh for the density of states): 23 s on 16 vCPUs (AMD EPYC).", "Together these used 20 vCPU-minutes."]}}